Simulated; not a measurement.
{"material": "amorphous Al₅₇Bi₄₃ oxide", "family": "optical oxide films and glasses", "design": {"base": "Al", "second": "Bi", "second_percent": 43, "third": null, "third_percent": 0, "fourth": null, "fourth_percent": 0}, "nominal_atomic_percent": {"Al": 22.8, "Bi": 17.2, "O": 60.0}, "method": "One cell of this glass, which learned potentials quenched from the melt and DFT then relaxed. One cell's values scatter about the glass's. Springs kept the hot anions from pairing. So fast a quench leaves more disorder than a real glass has, and the composition may really crystallise or unmix. VASP then calculated the cells in r²SCAN+rVV10 at one k-point, without spin. A learned potential proposes how the ions follow a strain or a field, and directions in which it slides are pinned. That can leave one cell's modulus a fifth too high. The moduli are Voigt's averages, an upper bound. Neighbours are counted within 1.32 times the cation's usual distance to its three nearest anions, and their means are over the cations. The mean bond length averages each kind of bond's median. The formation energy is from the elements' crystals and molecules, with no correction. The electrons' responses are plain r²SCAN's. The spectrum is of independent electrons on a finer mesh, with the empty bands raised by HSE06's shift. Tauc's line is fitted where α is 30,000 to 200,000 per cm, and no gap is given where it ends well below the cells' lowest transitions. The index is at 633 nm, from ε∞ in a finite field, with that spectrum's dispersion.", "check_against_measurements": {"summary": "Against measurements on dense films and bulk glasses of oxides and oxynitrides, this method's mean error, and its root-mean-square error in a change, were: density 1% low and 5% (45 cases); Young's modulus 18% low and 21% (29 cases); index 1% high and 3% (34 cases); dielectric constant κ 3% low and 37% (76 cases); Tauc gap 13% low and 23% (31 cases, and 1 with no value). Over amorphous materials of all sorts, they were 1% high and 2% for 50 bond lengths, and 1% high and 13% for 53 coordination numbers. No formation energy or thermal conductivity was compared.", "properties": {"density": {"bar": "met", "least_change_taken_as_resolved": "12%"}, "Young's modulus": {"bar": "missed, with an error in a change of 21% (23% among films), against a bar of 11% and 64% for predicting no change", "least_change_taken_as_resolved": "26%"}, "refractive index": {"bar": "missed, with an error in a change of 4.1% among films, against a bar of 3.5% and 19% for predicting no change", "least_change_taken_as_resolved": "7%"}, "dielectric constant κ": {"bar": "missed, with an error in a change of 37% (45% among films), against a bar of 15% and 90% for predicting no change", "least_change_taken_as_resolved": "57%"}, "Tauc gap": {"bar": "missed, with an error in a change of 23%, against a bar of 9% and 39% for predicting no change", "least_change_taken_as_resolved": "26%"}, "mean bond length": {"bar": "missed, with an error in a change of 2.7% among films, against a bar of 2% and 22% for predicting no change", "least_change_taken_as_resolved": "4%"}, "mean coordination number": {"bar": "missed, with an error in a change of 13% (15% among films), against a bar of 10% and 69% for predicting no change", "least_change_taken_as_resolved": "17%"}}}, "atoms_in_the_cell": {"Al": 23, "Bi": 17, "O": 60}, "density_g_per_cm3": 6.186, "youngs_modulus_gpa": 82.566, "mean_coordination": 4.825, "mean_bond_length_angstrom": 2.045, "formation_energy_ev_per_atom": -2.411, "bulk_modulus_gpa": 56.829, "shear_modulus_gpa": 32.82, "failures": [], "structure_from_the_learned_potential": {"cubic_cell_side_angstrom": 11.195, "positions_angstrom": {"Al": [[5.967, 1.321, 8.331], [6.371, 9.945, 11.134], [7.736, 4.412, 10.957], [9.134, 3.261, 4.215], [2.114, 10.123, 1.011], [7.208, 7.591, 4.586], [0.847, 8.726, 9.726], [0.528, 9.263, 6.99], [10.076, 10.584, 0.397], [8.916, 9.045, 9.074], [1.451, 3.028, 11.096], [3.727, 4.859, 1.098], [5.682, 9.345, 8.276], [9.396, 7.361, 6.991], [2.101, 5.753, 9.673], [3.228, 7.439, 7.222], [7.509, 1.375, 10.925], [6.255, 2.649, 5.271], [9.7, 2.575, 1.066], [10.582, 0.735, 5.625], [0.846, 1.114, 2.352], [2.532, 7.603, 2.966], [1.235, 2.811, 8.077]], "Bi": [[8.985, 2.476, 7.683], [3.154, 0.372, 9.268], [7.785, 0.361, 2.958], [8.215, 7.951, 1.128], [4.236, 1.645, 1.538], [0.586, 6.014, 5.808], [4.362, 9.591, 5.028], [4.265, 7.684, 10.675], [10.314, 5.328, 9.53], [4.127, 3.963, 7.749], [0.658, 4.892, 2.675], [6.974, 4.84, 2.544], [7.63, 10.865, 6.355], [10.441, 9.047, 3.844], [4.124, 5.391, 4.423], [2.161, 1.992, 5.054], [6.893, 6.148, 8.062]], "O": [[0.329, 10.332, 5.629], [5.458, 11.017, 7.55], [9.402, 4.155, 0.41], [2.941, 3.254, 0.86], [4.686, 1.91, 9.354], [8.475, 7.858, 3.383], [0.496, 10.936, 1.238], [2.115, 8.961, 10.918], [0.31, 2.433, 1.218], [2.871, 2.373, 7.268], [0.257, 1.272, 3.984], [7.858, 4.558, 9.231], [10.235, 4.608, 3.996], [1.611, 7.82, 6.591], [1.933, 3.979, 4.178], [3.689, 5.47, 10.65], [6.373, 9.158, 4.791], [1.67, 2.001, 9.681], [3.158, 0.235, 0.298], [6.983, 5.823, 0.519], [10.22, 5.793, 7.292], [10.448, 9.436, 10.272], [6.464, 0.324, 0.66], [10.81, 3.336, 8.672], [2.05, 4.545, 8.293], [9.258, 1.042, 0.218], [4.975, 4.233, 2.218], [6.579, 2.237, 6.951], [2.484, 9.23, 2.426], [7.811, 7.171, 6.196], [10.119, 8.842, 7.694], [2.565, 1.122, 2.713], [7.102, 2.921, 0.392], [8.614, 7.225, 8.769], [9.183, 10.716, 4.553], [0.999, 6.85, 3.54], [10.38, 7.608, 5.473], [6.17, 6.312, 3.917], [0.705, 6.956, 9.575], [0.57, 1.915, 6.566], [7.481, 1.217, 9.206], [3.624, 7.752, 4.372], [3.052, 6.206, 2.006], [3.769, 5.898, 6.524], [5.074, 9.877, 9.92], [5.82, 7.652, 9.102], [9.233, 9.864, 1.757], [9.358, 2.113, 5.472], [4.467, 8.69, 6.992], [1.064, 4.687, 10.753], [7.459, 3.735, 4.586], [7.486, 9.452, 7.945], [6.24, 1.199, 4.257], [7.976, 9.556, 10.518], [4.739, 3.547, 5.483], [6.28, 8.714, 1.197], [9.534, 0.409, 7.251], [1.397, 9.759, 8.411], [3.124, 7.128, 8.929], [9.013, 2.289, 2.686]]}}, "structure_relaxed_by_dft": {"cubic_cell_side_angstrom": 11.128, "positions_angstrom": {"Al": [[5.934, 1.328, 8.273], [6.347, 9.894, 11.066], [7.644, 4.406, 10.893], [9.029, 3.166, 4.165], [2.139, 10.094, 1.026], [7.181, 7.573, 4.521], [0.874, 8.677, 9.683], [0.561, 9.216, 6.953], [10.029, 10.551, 0.376], [8.887, 9.017, 8.999], [1.439, 3.011, 11.053], [3.732, 4.832, 1.082], [5.656, 9.298, 8.21], [9.342, 7.316, 6.942], [2.092, 5.718, 9.607], [3.236, 7.395, 7.175], [7.461, 1.391, 10.853], [6.118, 2.581, 5.203], [9.628, 2.561, 1.077], [10.529, 0.726, 5.604], [0.854, 1.12, 2.363], [2.531, 7.582, 2.939], [1.197, 2.775, 8.063]], "Bi": [[8.93, 2.484, 7.644], [3.157, 0.376, 9.211], [7.688, 0.225, 2.937], [8.203, 7.873, 1.062], [4.272, 1.669, 1.569], [0.592, 5.95, 5.767], [4.34, 9.586, 4.967], [4.265, 7.63, 10.638], [10.228, 5.314, 9.495], [4.103, 3.9, 7.732], [0.621, 4.871, 2.609], [6.971, 4.843, 2.564], [7.615, 10.842, 6.299], [10.437, 8.977, 3.803], [4.075, 5.362, 4.389], [2.164, 1.989, 5.039], [6.836, 6.107, 7.972]], "O": [[0.391, 10.286, 5.59], [5.399, 10.97, 7.498], [9.302, 4.153, 0.458], [2.925, 3.244, 0.878], [4.702, 1.93, 9.347], [8.457, 7.737, 3.302], [0.511, 10.896, 1.229], [2.117, 8.892, 10.904], [0.301, 2.452, 1.254], [2.846, 2.26, 7.308], [0.234, 1.268, 3.974], [7.808, 4.513, 9.168], [10.124, 4.521, 3.938], [1.617, 7.766, 6.549], [1.912, 3.982, 4.124], [3.698, 5.405, 10.553], [6.382, 9.168, 4.675], [1.635, 1.963, 9.665], [3.198, 0.238, 0.32], [6.911, 5.838, 0.499], [10.146, 5.728, 7.244], [10.411, 9.396, 10.204], [6.458, 0.327, 0.694], [10.713, 3.282, 8.717], [2.001, 4.506, 8.22], [9.215, 1.062, 0.178], [4.966, 4.207, 2.22], [6.509, 2.249, 6.889], [2.516, 9.234, 2.465], [7.76, 7.146, 6.134], [10.089, 8.791, 7.634], [2.57, 1.133, 2.743], [6.995, 2.922, 0.383], [8.567, 7.187, 8.71], [9.135, 10.578, 4.571], [0.979, 6.845, 3.488], [10.313, 7.544, 5.421], [6.119, 6.291, 3.915], [0.696, 6.92, 9.526], [0.513, 1.98, 6.531], [7.456, 1.223, 9.134], [3.609, 7.701, 4.355], [3.059, 6.195, 1.968], [3.793, 5.853, 6.511], [5.056, 9.83, 9.86], [5.797, 7.615, 9.038], [9.188, 9.833, 1.746], [9.218, 2.018, 5.419], [4.471, 8.642, 6.926], [1.063, 4.675, 10.715], [7.34, 3.653, 4.511], [7.453, 9.408, 7.872], [6.048, 1.143, 4.179], [7.947, 9.531, 10.438], [4.597, 3.456, 5.46], [6.259, 8.663, 1.192], [9.513, 0.396, 7.246], [1.426, 9.719, 8.375], [3.1, 7.105, 8.883], [8.892, 2.189, 2.651]]}}, "run_times": ["melt and quench on the learned potential PET-MAD-S 1.6, 6 runs (100 atoms): 4,340 to 6,805 s each on 4 vCPUs (AMD EPYC, Intel Xeon).", "r²SCAN+rVV10 relaxation in VASP, 6 runs (100 atoms): 264 to 499 s each on 16 vCPUs (AMD EPYC, Intel Xeon).", "r²SCAN response to a field in VASP, 3 runs (100 atoms): 899 to 1,320 s each on 16 vCPUs (AMD EPYC, Intel Xeon).", "r²SCAN response to a field in VASP (again, by damped steps, as the Born charges had missed their sum rule), 2 runs (100 atoms): 1,389 to 1,968 s each on 16 vCPUs (AMD EPYC, Intel Xeon).", "r²SCAN+rVV10 force constants in VASP (100 atoms): 558 s on 16 vCPUs (AMD EPYC).", "r²SCAN+rVV10 elastic constants in VASP, 6 runs (100 atoms): 569 to 1,208 s each on 16 vCPUs (AMD EPYC, Intel Xeon).", "HSE06 levels in VASP, 4 runs (100 atoms): 149 to 296 s each on 16 vCPUs (AMD EPYC).", "r²SCAN optical spectrum in VASP, 4 runs (100 atoms): 370 to 636 s each on 16 vCPUs (AMD EPYC, Intel Xeon).", "r²SCAN response to a field in VASP (again, by damped steps, as the Born charges had missed their sum rule), with no result: 3,013 s on 16 vCPUs (AMD EPYC).", "r²SCAN response to a field in VASP, with no result: 3,065 s on 16 vCPUs (AMD EPYC)."]}